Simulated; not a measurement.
{"material": "KNbO₃/LaAl₀.₇₅Sc₀.₂₅O₃ on DyScO₃(001)", "family": "junctions of perovskite oxides", "design": {"substrate": "DyScO3", "face": "001", "first": "KNbO3", "second": "LaAl0.75Sc0.25O3"}, "junction": "KNbO₃/LaAl₀.₇₅Sc₀.₂₅O₃ on DyScO₃(001)", "structure": "perovskite", "substrate": "DyScO₃", "face": "(001)", "method": {"program": "dft", "version": "0.2.0 for most permittivities and relaxations of superlattices", "settings": "PAW at 520 eV. Each layer is relaxed in r²SCAN as a strained bulk crystal. Its band edges are those of a dielectric-dependent hybrid, which is PBE0 with its share of exact exchange set once to the inverse of the layer's electronic permittivity in r²SCAN. r²SCAN adds the shifts from a finer k-mesh and from spin–orbit coupling. The potentials at the atoms of an r²SCAN superlattice line up the two layers, whose middles are held while the interfaces relax, and the barriers are the mean of its two interfaces'."}, "check_against_measurements": {"summary": "The barrier for holes was compared with five measured junctions (Schafranek et al., 2011; Treske et al., 2015; Baniecki et al., 2017; Kim et al., 2019; Hoffmann et al., 2026), which are too few for a verdict. Two of the five are photoemission values that their authors think 0.3 and 0.4 eV too small, and two more junctions were left out since laboratories disagree. Its mean error was 0.58 eV in a value, more than the measured values' mean size of 0.34 eV, and 0.43 eV in a change between two junctions, which beats predicting no change (0.73 eV) only through one of the five. Two barriers calculated as 1.1 eV were measured as 0.16 and 0.30 eV, and one calculated as −0.54 eV as 0.15 eV. HSE06, which hadn't been chosen beforehand, did better on the same five, with 0.37 eV in a value and 0.16 eV in a change. The barrier for electrons did worse than predicting no change, with a mean error of 1.2 eV on six junctions, whose values were derived from valence offsets and gaps, or from tunnelling fits that their authors call underestimates (Kim et al., 2017 and 2019; Cho et al., 2021). Alloys and the gaps are unchecked.", "properties": {"barrier for holes": {"bar": "missed, with too few cases, an error in a change of 0.43 eV, against a bar of 0.35 and 0.73 for predicting no change, and an error in a value of 0.58 eV, against a bar of 0.17", "least_change_taken_as_resolved": "0.75 eV"}}, "failed": {"barrier for electrons": "an error in a change of 0.83 eV, against a bar of 0.13 and 0.27 for predicting no change"}}, "warnings": "An alloy is one small ordered cell, the interfaces are undoped, and the atoms don't vibrate. Whether a layer could be grown, or would relax its strain, separate or take another structure, is untested. Each bulk layer keeps a centre of inversion, so a ferroelectric is calculated unpolarised. The superlattice's free planes can polarise. In five junctions with a titanate, barring their moves in the plane changed the r²SCAN line-up by up to 0.05 eV. Relaxed in the DFT code's r²SCAN, eleven alloys' lattice constants lay from 0.1% below to 0.8% above the interpolated ones, so an alloy's strains can be out by that much. Two B cations in equal amounts are in rock-salt order, whose gap may be far from a random alloy's. The layers share an AO plane at one interface and a BO₂ plane at the other, and the barriers are the mean of the two. Those planes leave no charge even where the cations' valences differ, so any electron gas is left out.", "definitions": "The barrier for electrons is the second layer's conduction edge less the first's, and that for holes is the first's valence edge less the second's. Of the four methods, the last is the result, and the only one that the check against measurements speaks of. The substrate only sets the lattice in the plane. Strain is positive under tension, against a lattice that in an alloy is interpolated linearly between calculated ones.", "barriers_from_the_first_layer_into_the_second_eV": {"r²SCAN": {"electrons": 2.83, "holes": -0.31}, "HSE06": {"electrons": 2.926, "holes": -0.272}, "dielectric-dependent hybrid": {"electrons": 3.04, "holes": 0.003}, "that hybrid with spin–orbit coupling": {"electrons": 3.084, "holes": 0.007}}, "calculated_alignment": "between straddling and staggered, as one barrier is under 0.1 eV", "layers": [{"material": "KNbO₃", "is_an_ordered_model_of_an_alloy": false, "strains_along_the_cell_vectors_in_the_plane_percent": [-1.5, -1.5], "principal_strains_in_the_plane_percent": [-1.5, -1.5], "strain_along_the_growth_percent": 0.59, "mean_bonds_A": {"Nb–O": 1.982}, "mean_B_O_B_angles_degrees": {"in the plane": 179.9, "across the plane": 179.9}, "electronic_permittivity_r2scan": 5.66, "share_of_exact_exchange": 0.177, "orbitals_of_the_edges_r2scan": {"valence": {"O 2p": 1.0}, "conduction": {"Nb 4d": 1.0}}, "gap_eV": {"r²SCAN": 1.985, "HSE06": 2.874, "dielectric-dependent hybrid": 3.001, "that hybrid with spin–orbit coupling": 2.956}, "structure_before_relaxing_A": {"symbols": ["O", "O", "O", "O", "O", "O", "O", "O", "O", "O", "O", "O", "Nb", "Nb", "Nb", "Nb", "K", "K", "K", "K"], "cell": [[5.567, 0.0, 0.0], [0.0, 5.567, 0.0], [0.0, 0.0, 8.064994]], "positions": [[1.252575, 1.530925, -0.201653], [4.036075, 1.252575, 0.201653], [1.530925, 4.314425, -0.201653], [4.314425, 4.036075, 0.201653], [0.27831, 0.0, 2.016248], [2.50519, 2.7835, 2.016248], [1.252575, 1.530925, 4.23415], [4.036075, 1.252575, 3.830843], [1.530925, 4.314425, 4.23415], [4.314425, 4.036075, 3.830843], [-0.27831, 0.0, 6.048745], [3.06181, 2.7835, 6.048745], [0.0, 0.0, 0.0], [2.7835, 2.7835, 0.0], [0.0, 0.0, 4.032497], [2.7835, 2.7835, 4.032497], [2.7835, 0.0, 2.016248], [0.0, 2.7835, 2.016248], [2.7835, 0.0, 6.048745], [0.0, 2.7835, 6.048745]]}, "structure_after_relaxing_A": {"symbols": ["O", "O", "O", "O", "O", "O", "O", "O", "O", "O", "O", "O", "Nb", "Nb", "Nb", "Nb", "K", "K", "K", "K"], "cell": [[5.567, 0.0, 0.0], [0.0, 5.567, 0.0], [0.0, 0.0, 8.039126]], "positions": [[1.390436, 1.39305, 8.038297], [4.173936, 1.39045, 0.000829], [1.393064, 4.17655, 8.038297], [4.176564, 4.17395, 0.000829], [0.000882, 0.000105, 2.009781], [2.782618, 2.783605, 2.009781], [1.390436, 1.39305, 4.020391], [4.173936, 1.39045, 4.018734], [1.393064, 4.17655, 4.020391], [4.176564, 4.17395, 4.018734], [5.566118, -0.000105, 6.029344], [2.784382, 2.783395, 6.029344], [0.0, -0.0, -0.0], [2.7835, 2.7835, -0.0], [0.0, -0.0, 4.019563], [2.7835, 2.7835, 4.019563], [2.783458, -8e-05, 2.009781], [4.2e-05, 2.78342, 2.009781], [2.783542, 8e-05, 6.029344], [-4.2e-05, 2.78358, 6.029344]]}}, {"material": "LaAl₀.₇₅Sc₀.₂₅O₃", "is_an_ordered_model_of_an_alloy": true, "strains_along_the_cell_vectors_in_the_plane_percent": [2.05, 2.05], "principal_strains_in_the_plane_percent": [2.05, 2.05], "strain_along_the_growth_percent": -1.26, "mean_bonds_A": {"Al–O": 1.938, "Sc–O": 2.071}, "mean_B_O_B_angles_degrees": {"in the plane": 162.9, "across the plane": 161.2}, "electronic_permittivity_r2scan": 4.47, "share_of_exact_exchange": 0.224, "orbitals_of_the_edges_r2scan": {"valence": {"O 2p": 0.934, "La 5p": 0.008, "La 5d": 0.041, "La 4f": 0.011}, "conduction": {"O 2s": 0.038, "O 2p": 0.054, "Sc 3d": 0.005, "La 5d": 0.678, "La 4f": 0.223}}, "gap_eV": {"r²SCAN": 4.506, "HSE06": 5.528, "dielectric-dependent hybrid": 6.044, "that hybrid with spin–orbit coupling": 6.047}, "structure_before_relaxing_A": {"symbols": ["O", "O", "O", "O", "O", "O", "O", "O", "O", "O", "O", "O", "Al", "Al", "Al", "Sc", "La", "La", "La", "La"], "cell": [[5.567, 0.0, 0.0], [0.0, 5.567, 0.0], [0.0, 0.0, 7.621493]], "positions": [[1.252575, 1.530925, -0.190526], [4.036075, 1.252575, 0.190526], [1.530925, 4.314425, -0.190526], [4.314425, 4.036075, 0.190526], [0.278367, 0.0, 1.905373], [2.505133, 2.7835, 1.905373], [1.252575, 1.530925, 4.001272], [4.036075, 1.252575, 3.620221], [1.530925, 4.314425, 4.001272], [4.314425, 4.036075, 3.620221], [-0.278367, 0.0, 5.71612], [3.061867, 2.7835, 5.71612], [0.0, 0.0, 0.0], [2.7835, 2.7835, 0.0], [0.0, 0.0, 3.810746], [2.7835, 2.7835, 3.810746], [2.7835, 0.0, 1.905373], [0.0, 2.7835, 1.905373], [2.7835, 0.0, 5.71612], [0.0, 2.7835, 5.71612]]}, "structure_after_relaxing_A": {"symbols": ["O", "O", "O", "O", "O", "O", "O", "O", "O", "O", "O", "O", "Al", "Al", "Al", "Sc", "La", "La", "La", "La"], "cell": [[5.567, 0.0, 0.0], [0.0, 5.567, 0.0], [0.011258, 0.049651, 7.618015]], "positions": [[1.437636, 1.395034, 7.384905], [4.222104, 1.42471, 0.196059], [1.356154, 4.191941, 7.421957], [4.140621, 4.221617, 0.233111], [0.316857, 0.067501, 1.87756], [2.477594, 2.778677, 1.799079], [1.118058, 1.574471, 4.026623], [4.030178, 1.139513, 3.608223], [1.548079, 4.477137, 4.009793], [4.460199, 4.042179, 3.591392], [5.261401, -0.017851, 5.740455], [3.100664, 2.837974, 5.818936], [-0.0, -0.0, -0.0], [2.7835, 2.7835, -0.0], [0.005629, 0.024825, 3.809008], [2.789129, 2.808325, 3.809008], [2.779831, -0.021085, 1.856289], [0.007387, 2.733437, 1.856685], [2.798427, 0.070735, 5.761726], [0.003871, 2.883213, 5.761331]]}}], "superlattice": {"thicknesses_A": {"KNbO₃": 22.1, "LaAl₀.₇₅Sc₀.₂₅O₃": 24.8}, "atoms_held": [1, 3, 6, 8, 11, 14, 17, 20, 23, 26, 29, 31, 34, 36, 39, 42, 45, 48, 51, 53, 56, 59, 63, 66, 70, 73, 76, 79, 82, 85, 89, 92, 95, 98, 102, 105, 108, 111, 115, 118], "structure_before_relaxing_A": {"symbols": ["O", "O", "O", "O", "O", "O", "O", "O", "O", "O", "O", "O", "O", "O", "O", "O", "O", "O", "O", "O", "O", "O", "O", "O", "O", "O", "O", "O", "O", "O", "O", "O", "O", "Nb", "Nb", "Nb", "Nb", "Nb", "Nb", "Nb", "Nb", "Nb", "Nb", "Nb", "K", "K", "K", "K", "K", "K", "K", "K", "K", "K", "K", "O", "O", "O", "O", "O", "O", "O", "O", "O", "O", "O", "O", "O", "O", "O", "O", "O", "O", "O", "O", "O", "O", "O", "O", "O", "O", "O", "O", "O", "O", "O", "O", "O", "O", "O", "O", "O", "O", "O", "Al", "Al", "Al", "Al", "Al", "Al", "Al", "Al", "Al", "Al", "Sc", "Sc", "Sc", "La", "La", "La", "La", "La", "La", "La", "La", "La", "La", "La", "La", "La"], "cell": [[5.567, 0.0, 0.0], [0.0, 5.567, 0.0], [0.036588, 0.161366, 46.866145]], "positions": [[1.427024, 1.554416, 46.865317], [1.390436, 1.39305, 8.038297], [1.390436, 1.39305, 16.077423], [4.173936, 1.39045, 8.039955], [4.173936, 1.39045, 16.079081], [1.429652, 4.337916, 46.865317], [1.393064, 4.17655, 8.038297], [1.393064, 4.17655, 16.077423], [4.176564, 4.17395, 8.039955], [4.176564, 4.17395, 16.079081], [5.567882, 5.567105, 2.009781], [5.567882, 5.567105, 10.048907], [5.567882, 5.567105, 18.088033], [2.782618, 2.783605, 2.009781], [2.782618, 2.783605, 10.048907], [2.782618, 2.783605, 18.088033], [1.390436, 1.39305, 4.020391], [1.390436, 1.39305, 12.059517], [1.390436, 1.39305, 20.098643], [4.173936, 1.39045, 4.018734], [4.173936, 1.39045, 12.05786], [4.173936, 1.39045, 20.096986], [1.393064, 4.17655, 4.020391], [1.393064, 4.17655, 12.059517], [1.393064, 4.17655, 20.098643], [4.176564, 4.17395, 4.018734], [4.176564, 4.17395, 12.05786], [4.176564, 4.17395, 20.096986], [5.566118, 5.566895, 6.029344], [5.566118, 5.566895, 14.06847], [2.784382, 2.783395, 6.029344], [2.784382, 2.783395, 14.06847], [2.784382, 2.783395, 22.107596], [0.0, 0.0, 0.0], [5.567, 5.567, 8.039126], [5.567, 5.567, 16.078252], [2.7835, 2.7835, 8.039126], [2.7835, 2.7835, 16.078252], [5.567, 5.567, 4.019563], [5.567, 5.567, 12.058689], [5.567, 5.567, 20.097815], [2.7835, 2.7835, 4.019563], [2.7835, 2.7835, 12.058689], [2.7835, 2.7835, 20.097815], [2.783458, 5.56692, 2.009781], [2.783458, 5.56692, 10.048907], [2.783458, 5.56692, 18.088033], [5.567042, 2.78342, 2.009781], [5.567042, 2.78342, 10.048907], [5.567042, 2.78342, 18.088033], [2.783542, 5.56708, 6.029344], [2.783542, 5.56708, 14.06847], [5.566958, 2.78358, 6.029344], [5.566958, 2.78358, 14.06847], [5.566958, 2.78358, 22.107596], [1.429193, 1.357796, 23.77899], [1.440451, 1.407447, 31.397005], [1.451709, 1.457098, 39.01502], [4.224919, 1.437123, 24.208159], [4.236177, 1.486774, 31.826174], [4.247435, 1.536425, 39.444189], [4.222104, 1.42471, 0.196059], [1.347711, 4.154703, 23.816042], [1.358969, 4.204354, 31.434057], [1.370227, 4.254005, 39.052072], [4.143436, 4.23403, 24.245211], [4.154694, 4.283681, 31.863226], [4.165952, 4.333332, 39.481241], [4.140621, 4.221617, 0.233111], [0.319672, 5.646914, 25.88966], [0.33093, 0.129565, 33.507675], [0.342188, 0.179216, 41.12569], [2.480409, 2.79109, 25.811179], [2.491667, 2.840741, 33.429194], [2.502925, 2.890392, 41.047209], [1.120873, 1.586884, 28.038723], [1.132131, 1.636535, 35.656738], [1.143389, 1.686186, 43.274753], [4.032993, 1.151926, 27.620323], [4.044251, 1.201577, 35.238338], [4.055509, 1.251228, 42.856353], [1.550894, 4.48955, 28.021893], [1.562152, 4.539201, 35.639908], [1.57341, 4.588852, 43.257923], [4.463014, 4.054592, 27.603492], [4.474272, 4.104243, 35.221507], [4.48553, 4.153894, 42.839522], [5.252958, 5.511911, 22.13454], [5.264216, 5.561562, 29.752555], [5.275474, 5.611213, 37.37057], [5.286732, 5.660864, 44.988585], [3.103479, 2.850387, 29.831036], [3.114737, 2.900038, 37.449051], [3.125995, 2.949689, 45.067066], [5.569815, 5.579413, 24.0121], [5.581073, 5.629064, 31.630115], [5.592331, 5.678715, 39.24813], [2.786315, 2.795913, 24.0121], [2.797573, 2.845564, 31.630115], [2.808831, 2.895215, 39.24813], [2.7835, 2.7835, -0.0], [5.575444, 5.604238, 27.821108], [5.586702, 5.653889, 35.439123], [5.59796, 5.70354, 43.057138], [2.791944, 2.820738, 27.821108], [2.803202, 2.870389, 35.439123], [2.81446, 2.92004, 43.057138], [2.782646, 5.558328, 25.868389], [2.793904, 5.607979, 33.486404], [2.805162, 5.65763, 41.104419], [5.577202, 2.74585, 25.868785], [5.58846, 2.795501, 33.4868], [0.032718, 2.845152, 41.104815], [2.789984, 5.600497, 22.155811], [2.801242, 5.650148, 29.773826], [2.8125, 0.132799, 37.391841], [2.823758, 0.18245, 45.009856], [5.573686, 2.895626, 29.773431], [5.584944, 2.945277, 37.391446], [5.596202, 2.994928, 45.009461]]}, "structure_after_relaxing_A": {"symbols": ["O", "O", "O", "O", "O", "O", "O", "O", "O", "O", "O", "O", "O", "O", "O", "O", "O", "O", "O", "O", "O", "O", "O", "O", "O", "O", "O", "O", "O", "O", "O", "O", "O", "Nb", "Nb", "Nb", "Nb", "Nb", "Nb", "Nb", "Nb", "Nb", "Nb", "Nb", "K", "K", "K", "K", "K", "K", "K", "K", "K", "K", "K", "O", "O", "O", "O", "O", "O", "O", "O", "O", "O", "O", "O", "O", "O", "O", "O", "O", "O", "O", "O", "O", "O", "O", "O", "O", "O", "O", "O", "O", "O", "O", "O", "O", "O", "O", "O", "O", "O", "O", "Al", "Al", "Al", "Al", "Al", "Al", "Al", "Al", "Al", "Al", "Sc", "Sc", "Sc", "La", "La", "La", "La", "La", "La", "La", "La", "La", "La", "La", "La", "La"], "cell": [[5.567, 0.0, 0.0], [0.0, 5.567, 0.0], [0.036588, 0.161366, 46.866145]], "positions": [[1.473072, 1.539705, 46.692709], [1.390436, 1.39305, 8.038297], [1.396463, 1.391139, 16.072968], [4.173936, 1.39045, 8.039955], [4.178558, 1.398926, 16.093877], [1.423398, 4.299319, 46.705327], [1.393064, 4.17655, 8.038297], [1.388709, 4.1725, 16.078638], [4.176564, 4.17395, 8.039955], [4.171917, 4.179042, 16.090562], [5.637883, 5.568996, 2.021245], [5.567882, 5.567105, 10.048907], [5.591093, 5.576058, 18.094389], [2.73292, 2.7783, 2.003392], [2.782618, 2.783605, 10.048907], [2.755443, 2.78918, 18.102577], [1.385775, 1.388356, 4.040885], [1.390436, 1.39305, 12.059517], [1.318098, 1.473881, 20.1672], [4.180404, 1.385237, 3.998258], [4.173936, 1.39045, 12.05786], [4.041387, 1.265051, 20.126371], [1.387811, 4.180774, 4.038196], [1.393064, 4.17655, 12.059517], [1.531713, 4.322725, 20.215092], [4.181484, 4.18097, 3.995778], [4.176564, 4.17395, 12.05786], [4.267948, 4.093334, 20.064326], [5.556514, 5.566313, 6.033026], [5.566118, 5.566895, 14.06847], [2.792505, 2.783984, 6.049247], [2.784382, 2.783395, 14.06847], [2.869401, 2.812062, 22.067144], [-0.031715, 0.00648, 0.130561], [5.567, 5.567, 8.039126], [5.568572, 5.567658, 16.084232], [2.7835, 2.7835, 8.039126], [2.781507, 2.784091, 16.069991], [5.570954, 5.568559, 4.096552], [5.567, 5.567, 12.058689], [5.570466, 5.576023, 20.132928], [2.77992, 2.784636, 3.925551], [2.7835, 2.7835, 12.058689], [2.800255, 2.794004, 20.113201], [2.782297, 5.570881, 2.017938], [2.783458, 5.56692, 10.048907], [2.786057, 5.568444, 18.072536], [5.567044, 2.788584, 2.018224], [5.567042, 2.78342, 10.048907], [5.569218, 2.78232, 18.076055], [2.784782, 5.567117, 6.033287], [2.783542, 5.56708, 14.06847], [5.566185, 2.783878, 6.033322], [5.566958, 2.78358, 14.06847], [5.574066, 2.794468, 22.167375], [1.493372, 1.310673, 23.874769], [1.440451, 1.407447, 31.397005], [1.46066, 1.448174, 39.026838], [4.176207, 1.390111, 24.108113], [4.236177, 1.486774, 31.826174], [4.259488, 1.549433, 39.435596], [4.209465, 1.44229, 0.031735], [1.422271, 4.223066, 23.916054], [1.358969, 4.204354, 31.434057], [1.360585, 4.246049, 39.065303], [4.128655, 4.259085, 24.121399], [4.154694, 4.283681, 31.863226], [4.155004, 4.346358, 39.475268], [4.130519, 4.20203, 0.051002], [0.233062, 5.663451, 25.888506], [0.33093, 0.129565, 33.507675], [0.316739, 0.176657, 41.11768], [2.555934, 2.793599, 25.796709], [2.491667, 2.840741, 33.429194], [2.523935, 2.885891, 41.045586], [1.095751, 1.60769, 27.9921], [1.132131, 1.636535, 35.656738], [1.110739, 1.722306, 43.234187], [3.995051, 1.118045, 27.666793], [4.044251, 1.201577, 35.238338], [4.030092, 1.221722, 42.886259], [1.570814, 4.513614, 27.988601], [1.562152, 4.539201, 35.639908], [1.618722, 4.631852, 43.212287], [4.498857, 4.015248, 27.598148], [4.474272, 4.104243, 35.221507], [4.522473, 4.124347, 42.871023], [5.448029, 5.568615, 22.068951], [5.27879, 5.553412, 29.749338], [5.275474, 5.611213, 37.37057], [5.381911, 5.664998, 44.92849], [3.09276, 2.858737, 29.826972], [3.114737, 2.900038, 37.449051], [3.041416, 2.935446, 45.070314], [5.603986, 5.575172, 24.024044], [5.581073, 5.629064, 31.630115], [5.586516, 5.681819, 39.240012], [2.766966, 2.792053, 23.975015], [2.797573, 2.845564, 31.630115], [2.815754, 2.897931, 39.245856], [2.798915, 2.793174, 0.082793], [5.561852, 5.604651, 27.813095], [5.586702, 5.653889, 35.439123], [5.610327, 5.705828, 43.012879], [2.797123, 2.818724, 27.807656], [2.803202, 2.870389, 35.439123], [2.813011, 2.923097, 43.06081], [2.766874, 5.559858, 25.879641], [2.793904, 5.607979, 33.486404], [2.800165, 5.668365, 41.093255], [5.580626, 2.750369, 25.785496], [5.58846, 2.795501, 33.4868], [0.043876, 2.856376, 41.091096], [2.814045, 5.572119, 22.3403], [2.80139, 5.650865, 29.769561], [2.8125, 0.132799, 37.391841], [2.825799, 0.185459, 45.00781], [5.572694, 2.899165, 29.748735], [5.584944, 2.945277, 37.391446], [5.580391, 2.98745, 45.007277]]}}, "run_times": ["r²SCAN relaxation of a strained layer in the DFT code, 4 runs (20 atoms): 15 to 73 s each on 16 vCPUs (AMD EPYC, Intel Xeon).", "r²SCAN bands and permittivity of a strained layer in the DFT code, 2 runs (20 atoms): 97 to 204 s each on 16 vCPUs (AMD EPYC, Intel Xeon).", "r²SCAN, HSE06, dielectric-dependent hybrid and spin–orbit levels of a strained layer in the DFT code, 2 runs (20 atoms): 114 to 282 s each on 16 vCPUs (AMD EPYC, Intel Xeon).", "r²SCAN relaxation of the superlattice (120 atoms): 262 s on 16 vCPUs (Intel Xeon)."]}